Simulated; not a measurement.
{"subject": "Diffusion of one Al adatom on bare WC(0001), ending in W", "series": ["Adatoms on bare WC(0001), ending in W, in which the adatom changes", "Al adatoms on bare faces of compounds and semiconductors, in which the substrate changes"], "substrate": "The cell has W₄₈C₃₆ and one adatom, in 10.07 × 10.07 Å at 120°, and is 24.0 Å high. The slab was cut from the bulk crystal, with 7 atomic layers, and W outermost on both sides. The lowest 3 are held at the bulk's places. Its lattice constants are r²SCAN+rVV10's. The clean slab was relaxed in each semilocal method, also from one random shake, which found nothing lower by over 0.02 eV.", "method": {"r²SCAN+rVV10": "Plane-wave PAW in the DFT code, with a cutoff of 450 eV (the middle of a smooth one), 3 × 3 k-points centred on Γ, Gaussian smearing of 0.15 eV extrapolated to zero, and a dipole correction. Spin is collinear, with a free moment. Each site and saddle is converged to 0.03 eV/Å on DFT's own forces, and each saddle's DFT curvature along its path is negative or nearly zero, unless a doubt says otherwise. Forces had an SCF tolerance of 1e-6 eV an atom, which is looser than the default. Each energy had the default, and the program's search for lower electronic states.", "rev-vdW-DF2": "Converged in the same way in the same cell, with a cutoff of 420 eV. r²SCAN+rVV10's points didn't give its barriers, so it had a search of its own, from those paths.", "RPBE": "Converged in the same way in the same cell, with a cutoff of 420 eV. r²SCAN+rVV10's points didn't give its barriers, so it had a search of its own, from those paths.", "search": "The learned potential PET-MAD-S v1.6.0, corrected to this case's 42 r²SCAN+rVV10 points, proposed the structures. From 6 unlike places it found 3 sites and traced 4 paths between sites. Exchange with the surface's atoms isn't covered. Every energy here is DFT's, but which sites a saddle joins, and the stability of each point in other directions, rest on that corrected potential.", "left_out": "The energies have no zero-point or thermal part, and no spin–orbit coupling. The cell is neutral, and the surface has no defects but those named."}, "known_errors": ["Against 87 measured barriers on flat faces, mostly of metals, r²SCAN+rVV10's median error is 26% (0.08 eV), more often too high than too low, which misses our mark of 20%. Between cases that share an adatom or a substrate and differ by over 0.1 eV, it has the right order in 169 of 186 pairs, with a mean error of 47% of the mean difference. The measurements have errors too, and those of different laboratories sometimes differ severalfold. Only 9 of them aren't on metals (Ge(001), Si(001), TiO2(110), graphene), and there the median error is 31% (0.09 eV), or 26% in PBEsol.", "Against 26 measured adsorption energies of metal atoms, nearly all on metals, r²SCAN+rVV10's median error is 26% (0.53 eV; always guessing the measured median gives 15%), and it binds too strongly in 21. That misses our mark of 10%.", "A harder search from other starts, begun on another potential, was made for 19 random cases of this sort (4 slower ones, on the less symmetric faces above all, had not ended, and may do worse). It changed 1 of 18 barriers by over 0.03 eV (+0.12 eV), and 3 more had a value in only one of the searches. Rearranged structures are only met by chance, and it met one over 0.1 eV below the usual search's lowest in 4 of those cases. In one its lowest site was 0.1 eV (3%) lower.", "Thicker or wider slabs of this sort weren't tried with an adatom."], "meanings": "An adsorption energy is from the clean slab and the free atom, and is negative where the atom binds. A barrier for hopping is the highest saddle on the lowest route that was found from the adatom's lowest site to a copy of it, less that site's energy. A structure counts as rearranged, and not as a site, if an atom of the slab has left its place, or if the adatom lies over 2 Å below where it would touch the slab from above (by covalent radii).", "energies_eV": {"barrier for hopping, in the easiest direction": {"r²SCAN+rVV10": 0.083, "rev-vdW-DF2": 0.147, "RPBE": 0.13}, "adsorption energy": {"r²SCAN+rVV10": -3.461, "rev-vdW-DF2": -3.194, "RPBE": -2.798}}, "agreement_between_methods": ["The barrier for hopping spans 0.064 eV among these 3 methods, or 53% of their mean size.", "The adsorption energy spans 0.663 eV among these 3 methods, or 21% of their mean size.", "They agree on the sign of each energy that more than one of them gives."], "rates_per_second": {"about": "At 25, 100, 250 and 400 °C, for crossing one copy of that saddle from the site that its barrier counts from, by transition-state theory with no tunnelling or recrossing. Every method takes r²SCAN+rVV10's prefactors, which treat the adatom alone, on a held slab, as a quantum harmonic oscillator. The prefactors haven't been checked against measurements, and an error of 0.1 eV in a barrier changes a rate 49-fold at 25 °C and 5.6-fold at 400 °C.", "hopping, in the easiest direction": {"prefactor": "3.4e12, 3.3e12, 3.3e12, 3.3e12 (from vibrations of 1.8, 5.6 and 8.9 THz at the site, and 3.6 and 7.5 THz across the saddle)", "note": "The barrier is under 3 kT from 100 °C in r²SCAN+rVV10, and from 250 °C in RPBE, and from 400 °C in rev-vdW-DF2. The motion is then no longer by separate hops, and the rate is only a scale.", "r²SCAN+rVV10": "1.3e11, 2.5e11, 5.2e11, 7.8e11", "rev-vdW-DF2": "1.1e10, 3.4e10, 1.3e11, 2.6e11", "RPBE": "2.1e10, 5.8e10, 1.8e11, 3.5e11", "fastest_over_slowest": "12, 7.3, 4.1, 3"}}, "routes_in_r²SCAN+rVV10": {"barrier for hopping, in the easiest direction": "Routes of this height span the whole plane. On the corrected potential one of them has 3 moves, of 1.8, 0.6 and 0.6 Å, and advances by (2.5, -1.5) Å."}, "sites_and_saddles_in_r²SCAN+rVV10": {"lowest site": {"nearest_neighbours_A": "2 W at 2.60, 1 W at 3.12", "height_over_the_clean_slab's_outermost_atom_A": 2.1, "most_displaced_atom_of_the_slab": "W, by 0.07 Å", "adatom's_Bader_charge_e": 0.61, "adatom's_Hirshfeld_moment_muB": 0.76, "cell's_moment_muB": 2.0, "change_in_the_work_function_eV": -0.43, "atoms_around_the_adatom_A": "Al 0.00 0.00 0.00; W -0.20 1.53 -2.09; W -0.20 -1.53 -2.09; W 2.32 0.00 -2.08; W -2.73 0.00 -2.08; C -1.03 0.00 -3.43; C 1.49 1.45 -3.45; C 1.49 -1.45 -3.45"}, "saddle of the hop": {"energy_over_the_lowest_site_eV": 0.083, "nearest_neighbours_A": "1 W at 2.59, 2 W at 2.78", "height_over_the_clean_slab's_outermost_atom_A": 2.11, "most_displaced_atom_of_the_slab": "W, by 0.06 Å", "adatom's_Bader_charge_e": 0.44, "adatom's_Hirshfeld_moment_muB": 0.29, "cell's_moment_muB": 0.29, "change_in_the_work_function_eV": -0.47, "adatom's_rough_share_of_the_motion_along_the_path": 0.94, "atoms_around_the_adatom_A": "Al 0.00 0.00 0.00; W -0.77 1.33 -2.09; W 1.81 -0.18 -2.10; W -0.75 -1.66 -2.10; C 0.94 1.28 -3.45; C -1.58 -0.17 -3.45; W 1.78 2.74 -2.11; W -3.27 -0.17 -2.11; C 0.94 -1.63 -3.46; W 1.78 -3.08 -2.12"}, "other site 1": {"energy_over_the_lowest_site_eV": 0.063, "nearest_neighbours_A": "3 W at 2.75", "height_over_the_clean_slab's_outermost_atom_A": 2.18, "most_displaced_atom_of_the_slab": "W, by 0.03 Å", "adatom's_Bader_charge_e": 0.39, "adatom's_Hirshfeld_moment_muB": 0.0, "change_in_the_work_function_eV": -0.36, "atoms_around_the_adatom_A": "Al 0.00 0.00 0.00; W -0.85 -1.47 -2.16; W -0.85 1.47 -2.16; W 1.70 0.00 -2.16; C -1.68 0.00 -3.53; C 0.84 -1.46 -3.53; C 0.84 1.46 -3.53; W -3.35 0.00 -2.19; W 1.68 -2.90 -2.19; W 1.68 2.91 -2.19"}}, "in_the_other_searches": {"rev-vdW-DF2": {"lowest site": {"nearest_neighbours_A": "3 W at 2.74", "size_of_the_adatom's_moment_muB": 0.0}, "saddle of the easiest hop": {"nearest_neighbours_A": "2 W at 2.66", "size_of_the_adatom's_moment_muB": 0.19}}, "RPBE": {"lowest site": {"nearest_neighbours_A": "2 W at 2.77, 1 W at 2.78", "size_of_the_adatom's_moment_muB": 0.0}, "saddle of the easiest hop": {"nearest_neighbours_A": "2 W at 2.67", "size_of_the_adatom's_moment_muB": 0.31}}}, "clean_surface": {"work_function_eV": {"r²SCAN+rVV10": 5.18, "rev-vdW-DF2": 5.11, "RPBE": 4.81}, "top_layer's_d_band_centre_from_the_Fermi_level_eV": {"r²SCAN+rVV10": {"W": 0.45}}}, "free_atom": {"moment_muB": {"r²SCAN+rVV10": 1.0, "rev-vdW-DF2": 1.0, "RPBE": 1.0}}, "run_times": ["r²SCAN+rVV10 relaxation of a clean slab (84 atoms): 477 s on 16 vCPUs (Intel Xeon).", "search for sites and paths on the learned potential PET-MAD-S v1.6.0 (85 atoms): 136 s on 8 vCPUs (AMD EPYC).", "r²SCAN+rVV10 single points that steer the search in the DFT code, 3 runs (85 atoms): 10 to 15 s each on one H100.", "search for sites and paths on the learned potential PET-MAD-S v1.6.0, corrected to the DFT points so far, 7 runs (85 atoms): 128 to 325 s each on 8 vCPUs (AMD EPYC, Intel Xeon).", "r²SCAN+rVV10 points that settle a minimum, and its search for lower states, in the DFT code, 3 runs (85 atoms): 56 to 60 s each on one H100.", "r²SCAN+rVV10 points that settle a saddle, and its search for lower states, in the DFT code, 3 runs (85 atoms): 104 to 230 s each on one H100.", "r²SCAN+rVV10 single point of a clean slab, with the search for lower states, in the DFT code (84 atoms): 567 s on 16 vCPUs (AMD EPYC).", "r²SCAN+rVV10 states of a free atom in the DFT code (1 atoms): 222 s on 8 vCPUs (AMD EPYC).", "r²SCAN+rVV10 single points for the adatom's vibrations in the DFT code, 2 runs (85 atoms): 33 s each on one H100.", "rev-vdW-DF2 relaxation of a clean slab, 2 runs (84 atoms): 36 to 369 s each on 16 vCPUs (AMD EPYC).", "rev-vdW-DF2 single point of a clean slab, with the search for lower states, in the DFT code (84 atoms): 295 s on 16 vCPUs (AMD EPYC).", "rev-vdW-DF2 states of a free atom in the DFT code (1 atoms): 147 s on 8 vCPUs (AMD EPYC).", "rev-vdW-DF2 points that settle a minimum, and its search for lower states, in the DFT code, 2 runs (85 atoms): 31 to 70 s each on one H100.", "rev-vdW-DF2 points that settle a saddle, and its search for lower states, in the DFT code, 2 runs (85 atoms): 50 to 74 s each on one H100.", "rev-vdW-DF2 single points that steer the search in the DFT code (85 atoms): 14 s on one H100.", "RPBE relaxation of a clean slab, 2 runs (84 atoms): 22 to 275 s each on 16 vCPUs (AMD EPYC).", "RPBE single point of a clean slab, with the search for lower states, in the DFT code (84 atoms): 259 s on 16 vCPUs (AMD EPYC).", "RPBE states of a free atom in the DFT code (1 atoms): 41 s on 8 vCPUs (AMD EPYC).", "RPBE points that settle a minimum, and its search for lower states, in the DFT code, 2 runs (85 atoms): 33 to 63 s each on one H100.", "RPBE points that settle a saddle, and its search for lower states, in the DFT code, 2 runs (85 atoms): 78 to 84 s each on one H100.", "RPBE single points that steer the search in the DFT code (85 atoms): 14 s on one H100."]}